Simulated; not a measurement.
{"formula": "Ca2Ir4GaGe3", "space_group": "P-4m2", "property": "Mössbauer parameters", "of": {"nucleus": "193Ir"}, "method": {"name": "r²SCAN", "program": "dft", "known_error": "These runs use's own PAW data, which differ from the ground state's."}, "notes": ["Spin–orbit coupling is left out, which can move the gradients at and beside Ir. In our tests it moved some heavy elements' by next to nothing, and Bi's in Bi₂Se₃ by over half."], "structure": {"cell": {"a": 4.175, "c": 10.286}, "sites": [["Ca", "2g", 0, 0.5, 0.2473], ["Ir", "1a", 0, 0, 0], ["Ir", "1b", 0.5, 0.5, 0], ["Ir", "2g", 0, 0.5, 0.633], ["Ga", "1c", 0.5, 0.5, 0.5], ["Ge", "1d", 0, 0, 0.5], ["Ge", "2g", 0, 0.5, 0.8717]], "relaxed_in": "r²SCAN", "starting_structure": "a calculated one from the Alexandria database"}, "values": {"sites": {"Ir1": {"isomer_shift_mm_per_s": -0.45, "quadrupole_splitting_mm_per_s": 2.58, "Vzz_1e21_V_per_m2": 16.8, "asymmetry": 0, "Vzz_axis": "along c"}, "Ir2": {"isomer_shift_mm_per_s": -0.47, "quadrupole_splitting_mm_per_s": 2.64, "Vzz_1e21_V_per_m2": 17.1, "asymmetry": 0, "Vzz_axis": "along c"}, "Ir3": {"isomer_shift_mm_per_s": 0.99, "quadrupole_splitting_mm_per_s": -2.28, "Vzz_1e21_V_per_m2": -14.2, "asymmetry": 0.5, "Vzz_axis": "along c (towards a neighbouring Ge)"}}, "mean_isomer_shift_mm_per_s": 0.27}, "ground_state": {"method": "r²SCAN", "program": "dft", "energy_above_hull_meV_per_atom": 18, "magnetic_order": "none"}, "notes_on_the_results": {"notes": ["The parameters are for atoms at rest. Velocities are for the γ ray of 73 keV. The splitting has the sign of eQVzz, for the ground level's tabulated quadrupole moment Q of +751 mb (Stone, IAEA, INDC(NDS)-0833, 2021). A site's number counts its element's sites in the structure's order.", "By Löwdin's projections in the DFT code, Ir1's d orbitals hold 8.13 electrons, and dxy + dx²−y² − (dxz + dyz)/2 − dz² is −0.23, with z along the axis of Vzz; Ir2's d orbitals hold 8.13 electrons, and dxy + dx²−y² − (dxz + dyz)/2 − dz² is −0.23, with z along the axis of Vzz; Ir3's d orbitals hold 8.22 electrons, and dxy + dx²−y² − (dxz + dyz)/2 − dz² is +0.09, with z along the axis of Vzz. These counts move charge from anions to cations, so they compare only between sites with like neighbours, and to about 0.03 electron. A positive imbalance makes Vzz more positive, but uneven p orbitals, which aren't counted, often outweigh it.", "The isomer shift is against Ir metal, from the density at the nucleus by a straight line that is fitted to the measured shifts of 7 sites. So few sites make the known error itself unsure, and five of them are complex ions, which we calculated in salts of our own choice."]}, "run_times": {"this_property": ["r²SCAN single point with electric field gradients (10 atoms, 2,250 k-points): 1.9 min on 4 vCPUs (Intel Xeon).", "r²SCAN single point with electric field gradients on a coarser k-mesh as a check (10 atoms, 1,024 k-points): 66 s on 4 vCPUs (Intel Xeon).", "r²SCAN single point (10 atoms, 486 k-points): 48 s on 4 vCPUs (AMD EPYC).", "Together these used 15 vCPU-minutes."]}}